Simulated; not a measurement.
{"formula": "Ba2Ag3Te4", "space_group": "Cmce", "property": "band gap", "method": {"name": "HSE06, without phonons or spin–orbit coupling, but for the values that name the coupling", "program": "dft", "known_error": "In our tests HSE06 closed several narrow gaps, of up to 0.3 eV, and an optical one of 0.75 eV. A zero can also be false where the real crystal has a lower symmetry."}, "notes": ["The calculation keeps the crystal's symmetry, so it could miss a gap that needs orbitals or charges to order, or atoms to pair."], "structure": {"cell": {"a": 6.878, "b": 16.783, "c": 9.07}, "sites": [["Ag", "4a", 0, 0, 0], ["Ag", "8e", 0.25, 0.2119, 0.25], ["Ba", "8f", 0, 0.1203, 0.5683], ["Te", "8e", 0.25, 0.0439, 0.25], ["Te", "8f", 0, 0.1901, 0.9233]], "relaxed_in": "r²SCAN+rVV10", "starting_structure": "a calculated one from the Alexandria database"}, "values": {"band_gap_eV": 0.0, "band_gap_with_spin_orbit_eV": 0.0}, "ground_state": {"method": "r²SCAN+rVV10", "program": "dft", "energy_above_hull_meV_per_atom": 25, "band_gap_eV": 0.0, "band_gap_with_spin_orbit_eV": 0.0, "magnetic_order": "none"}, "notes_on_the_results": {"notes": ["When HSE06 is made self-consistent with spin–orbit coupling, there is still no gap."]}, "run_times": {"this_property": ["HSE06 single point with band energies (18 atoms, 36 k-points, bands at 10 k-points): 72 s on 32 vCPUs (AMD EPYC).", "HSE06 single point (18 atoms, 36 k-points): 28 s on 32 vCPUs (AMD EPYC).", "r²SCAN+SOC single point with band energies (18 atoms, 48 k-points, with a search for the band edges over many further k-points): 22 s on 16 vCPUs (AMD EPYC).", "HSE06+SOC single point with band energies (18 atoms, 36 k-points, bands at 2 k-points): 18 min on 8 vCPUs (Intel Xeon).", "r²SCAN single point (18 atoms, 24 k-points): 17 s on 4 vCPUs (Intel Xeon).", "r²SCAN single point (18 atoms, 160 k-points): 11 s on 16 vCPUs (AMD EPYC).", "r²SCAN single point with band energies (18 atoms, 96 k-points, bands at 83 k-points): 16 s on 16 vCPUs (AMD EPYC).", "Together these used 3.5 vCPU-hours."]}}